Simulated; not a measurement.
{"formula": "Pd4Ag7Au", "space_group": "P-1", "property": "orbital make-up of the electronic states", "method": {"name": "r²SCAN, with Löwdin's projections of the states", "program": "our DFT code", "known_error": "In our tests on 61 crystals, our DFT code and VASP agreed within 0.05 eV on a centre and 1 point on a share nine times in ten, but another choice of orbitals often changes a share by 10 to 60% of itself, and typically moves a centre by 0.1 eV, or by 0.3 for an early metal's d and 0.7 for a metal's p."}, "notes": ["Our DFT code projects the states on free atoms' orbitals, made orthogonal by Löwdin's method, and our own script averages over energy, so counts and shares are approximate.", "A shell's centre is the mean energy of the middle 80% of its filled states, over all its element's atoms, and its marks are the means around their 10% and 90% points. Its count includes its share of the bonds, so a formally empty shell has one too.", "Energies are from the Fermi level, and states are counted down to −12 eV. A shell may have gaps between its marks, so its centre is a mean and needn't be a level. Weight in a distant band can pull a mark far out, and the centre too.", "Densities of states are of both spins, and are converged to about 5%, except beside narrow peaks and in dips. Those at the Fermi level are averaged over about 0.1 eV, so beside a steep edge they take in its tail.", "These states are calculated without spin–orbit coupling, which would split Au 5d."], "caution": "Some of these results are doubtful; see the notes after them.", "values": {"filled_shells": {"Pd 4d": {"electrons_per_atom": 9.5, "centre_eV": -2.08, "lower_mark_eV": -4.5, "upper_mark_eV": -0.8}, "Ag 4d": {"electrons_per_atom": 9.9, "centre_eV": -4.52, "lower_mark_eV": -5.8, "upper_mark_eV": -2.7}, "Au 5d": {"electrons_per_atom": 9.8, "centre_eV": -4.33, "lower_mark_eV": -6.0, "upper_mark_eV": -2.4}}, "states_at_the_fermi_level_per_eV_per_atom": 0.3, "mean_states_per_eV_per_atom_in_ranges_from_the_fermi_level": {"−1.5 to 0 eV": 0.93, "−0.3 to 0 eV": 0.28, "0 to 0.3 eV": 0.29, "0 to 1.5 eV": 0.27}, "shares_at_the_fermi_level_percent": {"Pd 4d": 37, "Ag 4d": 9, "Au 5d": 2, "the rest": 52}, "states_at_the_fermi_level_per_eV_per_atom_of_its_element": {"Pd 4d": 0.34, "Ag 4d": 0.047, "Au 5d": 0.066}}, "structure": {"cell": {"a": 4.928, "b": 5.728, "c": 7.508, "alpha": 79.35, "beta": 71.29, "gamma": 90.01}, "sites": [["Pd", "2i", -0.0003, 0.3338, 0.6683], ["Pd", "2i", 0.5002, 0.9158, 0.3343], ["Ag", "1a", 0, 0, 0], ["Ag", "2i", 0.0037, 0.8357, 0.6625], ["Ag", "2i", 0.495, 0.4163, 0.3369], ["Ag", "2i", 0.4977, 0.7521, 0.0015], ["Au", "1c", 0, 0.5, 0]], "relaxed_in": "r²SCAN", "starting_structure": "a calculated one from the Alexandria database"}, "ground_state": {"method": "r²SCAN", "program": "our DFT code", "energy_above_hull_meV_per_atom": 9, "magnetic_order": "none"}, "notes_on_the_results": {"notes": ["Within 1.5 eV of the Fermi level the density of states, per eV and atom and averaged over about 0.1 eV, is highest (1.55) at −0.85 eV. Within 1.5 eV of the Fermi level it is lowest (0.24) at +1.25 eV.", "The rest of the states lies in shells that aren't named, such as most elements' outer s, or in no orbital, as between the atoms. At the Fermi level it is so large that the named shells are a poor description. Most metals' empty p shells aren't projected on, so their neighbours' counts and shares take in part of that weight."]}, "run_times": {"this_property": ["Our DFT code, r²SCAN single point with density of states (12 atoms, 280 k-points, 1,680-point k-mesh for the density of states): 2.1 min on 16 vCPUs (AMD EPYC)."]}}